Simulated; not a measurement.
{"formula": "Ti5AgZn6", "space_group": "Immm", "property": "magnetic moments under pressure", "method": {"name": "r²SCAN, from cells of slightly less and more volume with the shape and atoms relaxed, at 0 K", "program": "dft", "known_error": "In our tests of r²SCAN on three strongly magnetic metals, the net moment's fall with pressure was within 12% of the measured one in two of them, but three times too small in YFe₂, and in 29 crystals whose d ln m/d ln V was 1 or more, another meta-GGA found no magnetic order in half, and typically differed by a factor of two in the rest."}, "notes": ["The remaining notes are on the crystal's structure and ground state.", "r²SCAN can give a metal moments that are too large, or that the real one lacks, and can choose the wrong order."], "caution": "The crystal's structure or ground state is in some doubt; see the notes after the results.", "structure": {"cell": {"a": 4.011, "b": 7.586, "c": 12.173}, "sites": [["Ti", "2a", 0, 0, 0], ["Ti", "4i", 0, 0, 0.3217], ["Ti", "4j", 0.5, 0, 0.1611], ["Ag", "2d", 0.5, 0, 0.5], ["Zn", "4h", 0, 0.2415, 0.5], ["Zn", "8l", 0, 0.2549, 0.1656]], "relaxed_in": "r²SCAN", "starting_structure": "a calculated one from the Alexandria database"}, "values": {"log_moment_slope_with_log_volume": 1.18, "hydrostatic_bulk_modulus_GPa": 112}, "ground_state": {"method": "r²SCAN", "program": "dft", "energy_above_hull_meV_per_atom": 65, "magnetic_order": "antiferromagnetic", "kind_of_order_is_decided_in_this_method": false}, "notes_on_the_results": {"notes": ["With 2% less and more volume (steps of 0.02 in ln V), and the shape and atoms relaxed, in the same magnetic order, the pressure changes by +2.35 and −2.14 GPa, which is a bulk modulus of 112 GPa. Each 1% of volume changes a by 0.30%, b by 0.38% and c by 0.32%.", "The integral of the spin density's size, which is 0.41 μB per atom, changes by −2.32% when squeezed and by +2.42% when stretched, so d ln m/d ln V is 1.18.", "The remaining notes are on the crystal's structure and ground state.", "The crystal's relaxation moved far from the starting structure.", "The magnetic order is undecided, since the lowest states are too close to rank with confidence."]}, "run_times": {"this_property": ["r²SCAN relaxation in a fixed cell, 8 runs (24 atoms, 240 k-points, spin-polarised): from 31 s (1 step) to 2.5 min (4 steps) on 16 vCPUs (Intel Xeon), summing to 9.9 min."]}}